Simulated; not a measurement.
{"formula": "CaSiN2", "space_group": "Cmce", "property": "band gap", "method": {"name": "HSE06, without phonons or spin–orbit coupling, but for the values that name the coupling", "program": "dft", "known_error": "In our tests on 150 semiconductors to which it gave 1 to 4 eV, HSE06 missed the measured gap by 0.3 eV on average, and was up to about 1 eV too narrow in ionic ones."}, "structure": {"cell": {"a": 5.403, "b": 10.911, "c": 6.81}, "sites": [["Ca", "8f", 0, 0.1761, 0.0711], ["Si", "8f", 0, 0.0612, 0.6425], ["N", "8e", 0.25, 0.3703, 0.25], ["N", "8f", 0, 0.0984, 0.3911]], "relaxed_in": "r²SCAN", "starting_structure": "a calculated one from the Materials Project"}, "values": {"band_gap_eV": 3.42, "gap_type": "direct", "valence_top_at": "Γ", "conduction_bottom_at": "Γ", "least_direct_gap_eV": 3.42, "band_gap_with_spin_orbit_eV": 3.42}, "measured": ["Measured on CaSiN2 (orthorhombic, Pbca): optical gap 4.16 eV (approximate value, diffuse reflection spectrum).", "Measured on CaSiN2 (Pbca): optical gap 4.5 eV (at an unstated temperature, by diffuse reflectance).", "Measured on CaSiN2 (orthorhombic, Pbca): optical gap 4.16 eV (powder, diffuse reflection spectrum)."], "ground_state": {"method": "r²SCAN", "program": "dft", "energy_above_hull_meV_per_atom": 67, "band_gap_eV": 2.6, "magnetic_order": "none"}, "notes_on_the_results": {"notes": ["Spin–orbit coupling doesn't change the gap in r²SCAN on this structure, and so is taken not to change HSE06's.", "The remaining notes are on the crystal's structure and ground state.", "The crystal lies 67 meV per atom above another structure of this formula, one from our own calculations in space group P2_12_12_1.", "Another structure of this formula, a measured one (COD 4311197) in space group Pbca, lies 53 meV per atom below the crystal."]}, "run_times": {"this_property": ["HSE06 single point with band energies (16 atoms, 90 k-points, bands at 4 k-points): 17 s on 16 vCPUs (AMD EPYC).", "r²SCAN+SOC single point with band energies (16 atoms, 72 k-points, with a search for the band edges over many further k-points): 20 s on 16 vCPUs (Intel Xeon).", "Together these used 9.9 vCPU-minutes.", "Of these, the runs added for a study of the band edges with spin–orbit coupling (methods run: r²SCAN+SOC) used 5.3 vCPU-minutes.", "A calculation may also rest on runs that weren't added for it."]}}